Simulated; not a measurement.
{"formula": "Hg6As2IBr2", "space_group": "P-1", "property": "relaxed structure and formation energy", "method": {"name": "r²SCAN+rVV10", "program": "dft", "known_error": "On layered crystals in our tests, it missed measured formation enthalpies by 0.08 eV per atom and volumes by 1.9% on average. Its competing phases and elements may have used any of our builds. Put on one zero, their energies agreed within 0.13 meV per atom in nine of ten, but about one magnetic run in fifty ended in another state."}, "notes": ["DFT took every step of the relaxation. No distortion of lower symmetry was looked for, except any that an order of spins or orbitals brings, so the crystal may be unstable against one.", "The values with spin–orbit coupling rest on a further run, with no atom moved. All the others leave it out.", "The hull is built from a list of measured and predicted phases of these elements, in the same method. Most of those were relaxed by a learned potential and then loosely by DFT, which in a few left the potential's cell as it was.", "The states at the Fermi level are averaged over about 0.1 eV.", "A label such as Hg1 counts that element's sites, in the structure's order.", "Our list of phases has no other structure of this formula, so none was compared."], "caution": "Some of these results are doubtful; see the notes after them.", "values": {"formation_energy_eV_per_atom": -0.135, "energy_above_hull_meV_per_atom": 118, "cohesive_energy_eV_per_atom": 1.5, "band_gap_eV": 0.0, "states_at_fermi_level_per_eV_per_atom": 0.13, "unenhanced_sommerfeld_coefficient_mJ_per_K2_per_mol_of_atoms": 0.31, "density_g_per_cm3": 8.01, "volume_Å3_per_atom": 30.92, "magnetic_order": "none", "formation_energy_with_spin_orbit_eV_per_atom": -0.137, "band_gap_with_spin_orbit_eV": 0.0, "states_at_fermi_level_with_spin_orbit_per_eV_per_atom": 0.14, "dimensions_of_bonding": 2, "is_polar": false, "nearest_neighbours_Å": {"Hg–As": 2.48, "Hg–Br": 2.53, "Hg–I": 3.08}, "neighbours": {"Hg1": "1 As at 2.48 Å, 1 Br at 2.53 Å (As–Hg–Br 167°) and 1 I at 3.45 Å [HgAsBrI, flat, with angles of 90, 102 and 167°]", "Hg2": "2 As at 2.63 and 3.19 Å, 2 Hg at 2.88 and 2.96 Å and 1 I at 3.08 Å [HgAs₂I, with angles of 90, 102 and 118°]", "Hg3": "1 As at 2.56 Å and 3 Hg (1 at 2.74, 1 at 2.88 and 1 at 2.96 Å) [1 more As at 3.52 Å]", "As": "4 Hg (3 at 2.48 to 2.63 and 1 at 3.19 Å) and 1 As at 2.92 Å", "I": "4 Hg (2 at 3.08 and 2 at 3.45 Å, the nearest two 180° apart)", "Br": "1 Hg at 2.53 Å"}, "lowest_mixture_of_other_formulas": [{"formula": "Hg15As8Br12", "space_group": "P2_1/c", "share_of_atoms": 0.53, "formation_energy_eV_per_atom": -0.362, "structure_is_by_analogy": true}, {"formula": "Hg4As2I3", "space_group": "Pa-3", "share_of_atoms": 0.273, "formation_energy_eV_per_atom": -0.224, "structure_is_from": "the Materials Project"}, {"formula": "Hg", "share_of_atoms": 0.197}], "energy_above_that_mixture_meV_per_atom": 118}, "structure": {"cell": {"a": 6.423, "b": 8.44, "c": 7.351, "alpha": 110.17, "beta": 108.59, "gamma": 98.13}, "sites": [["Hg", "2i", 0.2667, 0.8718, 0.6558], ["Hg", "2i", 0.311, 0.377, 0.1796], ["Hg", "2i", 0.1389, 0.5486, 0.9087], ["As", "2i", 0.2489, 0.5635, 0.6089], ["I", "1a", 0, 0, 0], ["Br", "2i", 0.3469, 0.177, 0.6652]], "relaxed_in": "r²SCAN+rVV10", "before_relaxation": {"source": "a calculated one from the Alexandria database", "space_group": "P-1", "cell": {"a": 6.764, "b": 8.391, "c": 8.833, "alpha": 100.57, "beta": 112.46, "gamma": 100.52}, "sites": [["Hg", "2i", 0.1307, 0.866, 0.6825], ["Hg", "2i", 0.2376, 0.3994, 0.1462], ["Hg", "2i", 0.3193, 0.5166, 0.8669], ["As", "2i", 0.0334, 0.4449, 0.3632], ["I", "1a", 0, 0, 0], ["Br", "2i", 0.3347, 0.1473, 0.6683]]}}, "notes_on_the_results": {"notes": ["The crystal's relaxation moved far from the starting structure.", "Through its 1 As, 1 I and 1 Br, Hg1 shares corners with 6 Hg (Hg–As/I–Hg 88 to 180°). Through its 2 As and 1 I, Hg2 shares an edge with 1 Hg, and corners with 7 Hg (Hg–As/I–Hg 88 to 180°). Through its 1 As, Hg3 shares corners with 3 Hg (Hg–As–Hg 94 to 151°).", "The strongest bonds, judged by their lengths, form layers, and the shortest contact between those is As–As at 2.92 Å.", "Started from a learned potential's guess instead, DFT relaxes the crystal into another form, which isn't clearly lower.", "The formation energy is relative to solid Hg, grey As, solid I₂ and solid Br₂.", "No lower state came from starting with parallel spins."]}, "run_times": {"relaxation_and_ground_state": ["The learned potential PET-MAD, first guess at the structure, which DFT may not use (11 atoms): 10 s on 4 vCPUs (AMD EPYC).", "r²SCAN+rVV10 single point, 9 runs (11 atoms): from 10 s (96 k-points, light settings) to 69 s (252 k-points) on 16 vCPUs (Intel Xeon), summing to 3.4 min.", "r²SCAN+rVV10 relaxation, 6 runs (11 atoms): from 24 s (60 k-points, 8 steps) to 2.7 min (120 k-points, 16 steps) on 16 vCPUs (Intel Xeon), summing to 7.5 min.", "r²SCAN+rVV10 single point with band energies (11 atoms, 144 k-points, bands at 364 k-points): 33 s on 16 vCPUs (Intel Xeon).", "r²SCAN+rVV10 single point with density of states (11 atoms, 60 k-points, 480-point k-mesh for the density of states): 23 s on 16 vCPUs (Intel Xeon).", "r²SCAN+rVV10+SOC single point with density of states (11 atoms, 60 k-points, 480-point k-mesh for the density of states): 98 s on 16 vCPUs (Intel Xeon).", "Together these used 3.6 vCPU-hours."]}}